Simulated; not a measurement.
{"formula": "Sm5Nb2O12", "space_group": "C2/m", "property": "magnetic ground state among collinear orders", "method": {"name": "r²SCAN", "program": "our DFT code", "known_error": "On insulators without a U in our tests, it told rightly whether a magnet has a net moment or is an antiferromagnet in 124 of 135, missed measured ordered moments by 0.4 μB on average, and gave an order to 9 of 22 that really have none. Its competing phases and elements may have used any of our builds. Put on one zero, their energies agreed within 0.13 meV per atom in nine of ten, but about one magnetic run in fifty ended in another state."}, "notes": ["The moments are spins alone, and a site's is that within a sphere whose radius is about 0.4 of its atom's shortest bond.", "A label such as O1 counts that element's sites, in the structure's order.", "Sm is calculated as trivalent, with its 4f electrons held in the core, so their moment and levels are left out. Its PAW file is pslibrary's, regenerated with an added f projector that was set by agreement with VASP.", "Sm's empty 4f level may really lie below the conduction band, and narrow the gap."], "caution": "Some of these results are doubtful; see the notes after them.", "values": {"magnetic_order_without_4f_moments": "antiferromagnetic", "kind_of_order_is_decided_in_this_method": true, "net_moment_without_4f_moments_μB_per_formula_unit": 0.0, "site_moments_without_4f_moments_μB": {"Nb": [0.19, -0.19], "O1": [0.03, -0.03]}, "list_of_orders": [{"order": "the ground state's order (spins opposed in all of the Nb–Nb pairs at 3.19 Å, half at 6.29 Å and all at 7.58 Å)", "energy_meV_per_magnetic_atom": -7.9}, {"order": "spins opposed in all of the Nb–Nb pairs at 3.19 Å, half at 6.29 Å and none at 7.58 Å", "energy_meV_per_magnetic_atom": -4.5}, {"order": "spins opposed in none of the Nb–Nb pairs at 3.19 Å, all at 6.29 Å and all at 7.58 Å", "energy_meV_per_magnetic_atom": -3.7}, {"order": "spins opposed in none of the Nb–Nb pairs at 3.19 Å, none at 6.29 Å and all at 7.58 Å", "energy_meV_per_magnetic_atom": -3.7}, {"order": "parallel spins", "energy_meV_per_magnetic_atom": 0}]}, "structure": {"cell": {"a": 12.579, "b": 5.981, "c": 7.572, "beta": 107.55}, "sites": [["Sm", "2a", 0, 0, 0], ["Sm", "4i", 0.304, 0, 0.1387], ["Sm", "4i", 0.3086, 0, 0.672], ["Nb", "4h", 0, 0.2355, 0.5], ["O", "4i", 0.0005, 0, 0.6915], ["O", "4i", 0.4992, 0, 0.6827], ["O", "8j", 0.1548, 0.2508, 0.0761], ["O", "8j", 0.1622, 0.2634, 0.5815]], "relaxed_in": "r²SCAN", "starting_structure": "a calculated one from the Open Quantum Materials Database"}, "ground_state": {"method": "r²SCAN", "program": "our DFT code", "energy_above_hull_meV_per_atom": 1}, "notes_on_the_results": {"notes": ["By their coarse meshes of k-points, the list's energies can be several meV off.", "Spins are parallel out to 2.82 Å, and opposed in all of the Nb–Nb pairs at 3.16 Å. The spins form (1 1 −1) layers 2.2 to 2.4 Å apart, two up and two down.", "This is the lowest state found from 13 collinear starts. The list's distances and energies, per Nb, are from rougher runs with fewer k-points, on the structure relaxed from parallel spins. With the two compared states relaxed and with the full k-points, this state lies 10.9 meV per Nb below parallel spins. The list leaves out further states, from 0.0 up.", "Where a spin is spread over several atoms, as here, the gap in r²SCAN was typically about half of HSE06's in our tests."]}}